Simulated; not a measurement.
{"reaction": "Ti(iPr)Cl3 → TiCl3 + iPr", "what": "Loss of iPr from trichloro(isopropyl)titanium as a radical, in the gas", "ligands": {"iPr": "isopropyl"}, "about": "Each species is calculated as one uncharged molecule in vacuum, in its lowest form found, whatever its form in a real solid, liquid or vapour. Molecules are chosen to fill series, and some have never been made.", "series": ["Loss of iPr from M(iPr)Cl3 as a radical, in the gas", "Loss of X from TiCl3X as a radical, in the gas", "Loss of iPr from Ti(iPr)Z3 as a radical, in the gas"], "method": {"program": "The DFT code, in Gaussian basis sets, with all electrons and scalar relativity (X2C).", "structures": "Shapes, conformers and spins were searched with the learned potential OrbMol-v2. The lowest few of each spin were then relaxed in PBE0-D3(BJ), which also gave the harmonic vibrations. That used x2c-TZVPPall on C and H, and the energies' basis on other atoms.", "energies": "Single points on those structures, each with a search for lower electronic states, in x2c-TZVPPall (quadruple zeta from K on) with added diffuse functions, and with no counterpoise correction. Open shells are unrestricted, and so is a singlet where that lowers it. Each species has the spin that is lowest in ωB97M-V, which is the main method. ωB97M(2) is a double hybrid. Its second-order term can fail badly for a partly filled d shell, above all in the first row.", "CCSD(T)": "On restricted Hartree–Fock orbitals, in x2c-TZVPPall, plus MP2's change on going to x2c-QZVPPall with added diffuse functions. Hf to Hg instead have cc-pwCVTZ-PP and cc-pwCVQZ-PP, with core potentials. The valence is correlated, with any shells just under it, and the rest is frozen. It isn't extrapolated to a complete basis.", "thermal_terms": "An ideal gas at 1 bar, of rigid rotors with PBE0-D3(BJ)'s unscaled harmonic vibrations. The entropy of modes under about 100 cm⁻¹ is damped by Grimme's formula. Only one conformer counts, so entropies and free energies of floppy molecules are rough. All the methods share these terms, and the spin–orbit shift.", "charges_and_bond_orders": "Intrinsic charges and spin populations come from the DFT code's own form of intrinsic atomic orbitals, and bond orders are Wiberg–Mayer indices in similar orbitals.", "spin_orbit_coupling": "Only degenerate radicals' first-order lowering is counted, from their PBE0 orbitals, or for a free atom from the DFT code's built-in PBE atom."}, "check_against_measurements": "On 30 measured transition metals' bond enthalpies (nearly all to F, Cl or methyl, and none of them to Zr or Hf), ωB97M-V is off by a mean of 18 kJ/mol (4.8%), and passes the marks that were set beforehand. Its changes between like molecules are 23% off, and 47 of the 49 clear ones have the right sign. The other methods' mean errors are PBE0-D3(BJ) 3.7%, r²SCAN-D4 6.2%, ωB97M(2) 5.3%, CCSD(T) 3.8% on 25. CCSD(T)'s leaves out 1 case with a free Cu atom or opposed spins, withheld by a rule made after this check showed that such values can be far off.", "check_of_the_search": "Of 139 random reactions that were searched again, with 2.5 times the effort and other random starts, 0 of 263 species and 2 of 32 saddles came out over 4 kJ/mol lower. The largest fall in a barrier was 41 kJ/mol (13%). The reaction enthalpies moved by a mean of 0.1 kJ/mol (0.04%). That leaves out 1 whose repeat hadn't ended.", "doubts": ["Some of these results are doubtful; see the notes after them."], "products_less_reactants": {"enthalpy_at_298_K_kJ_per_mol": {"ωB97M-V": 183.9, "PBE0-D3(BJ)": 187.3, "r²SCAN-D4": 199.7, "ωB97M(2)": 206.3, "CCSD(T)": 214.6}, "agreement": "The 5 values agree on its sign. They span 31 kJ/mol, or 17% of ωB97M-V's.", "its_parts_kJ_per_mol": {"ωB97M-V electronic energy": 193.7, "spin–orbit shift": 0.0, "PBE0-D3(BJ) zero-point energy": -11.8, "heating to 298 K": 2.0}, "PBE0-D3(BJ)_entropy_at_298_K_J_per_mol_K": 181, "ωB97M-V_Gibbs_energy_at_1_bar_kJ_per_mol": {"298 K": 130, "500 K": 93, "700 K": 57}, "D3(BJ)_dispersion's_part_of_PBE0's_value_kJ_per_mol": 19.8}, "the_broken_bond_in_PBE0-D3(BJ)": {"ligand": "iPr", "distances_Å": {"Ti–C": 2.029}, "bond_order": 0.9, "relaxed_force_constant_N_per_m": 196, "ligand's_intrinsic_charge_e": -0.15, "ligand's_Bader_charge_e": -0.26, "electronic_energy_to_part_the_unrelaxed_fragments_kJ_per_mol": 237, "their_relaxation_afterwards_kJ_per_mol": {"the rest": -15, "the ligand": -24}}, "ceilings_on_the_rate": {"method": "A rough ceiling, as no path was searched: the equilibrium constant, times the rate at which the two products would rejoin if every collision of hard spheres 5 Å across did so, and at most kT/h. A barrier to rejoining, a change of spin or the need to line up makes the real rate lower, perhaps by powers of ten. It's the forward rate alone, in the high-pressure limit, so a small molecule at a reactor's pressure can be far slower, and a surface far faster. The rates aren't checked against measurements, and an error of 10 kJ/mol changes one 8-fold at 300 °C. The methods share their entropies, whose error can be tenfold too, and isn't in the spread.", "200 °C": {"log10_of_the_rate_per_s": {"ωB97M-V": -1.0, "PBE0-D3(BJ)": -1.4, "r²SCAN-D4": -2.7, "ωB97M(2)": -3.5, "CCSD(T)": -4.4}, "spread_across_methods_in_powers_of_ten": 3.4, "in_ωB97M-V": {"set_by": "the products' parting", "ΔH_kJ_per_mol": 182, "log10_of_the_prefactor_of_exp(−ΔH/RT)_per_s": 19.1}}, "300 °C": {"log10_of_the_rate_per_s": {"ωB97M-V": 2.5, "PBE0-D3(BJ)": 2.2, "r²SCAN-D4": 1.1, "ωB97M(2)": 0.5, "CCSD(T)": -0.3}, "spread_across_methods_in_powers_of_ten": 2.8, "in_ωB97M-V": {"set_by": "the products' parting", "ΔH_kJ_per_mol": 181, "log10_of_the_prefactor_of_exp(−ΔH/RT)_per_s": 19.0}}, "400 °C": {"log10_of_the_rate_per_s": {"ωB97M-V": 4.9, "PBE0-D3(BJ)": 4.7, "r²SCAN-D4": 3.7, "ωB97M(2)": 3.2, "CCSD(T)": 2.6}, "spread_across_methods_in_powers_of_ten": 2.4, "in_ωB97M-V": {"set_by": "the products' parting", "ΔH_kJ_per_mol": 180, "log10_of_the_prefactor_of_exp(−ΔH/RT)_per_s": 18.9}}}, "species": [{"species": "Ti(iPr)Cl3", "name": "trichloro(isopropyl)titanium", "formula": "C3H7Cl3Ti", "spin": "singlet", "starts_relaxed": {"by the learned potential": 16, "by DFT, until clearly higher": 1}, "in_PBE0-D3(BJ)": {"bonds_to_the_centre": [{"ligand": "iPr", "count": 1, "distances_Å": {"Ti–C": 2.029}, "bond_order": 0.9, "relaxed_force_constant_N_per_m": 196, "ligand's_intrinsic_charge_e": -0.15}, {"ligand": "Cl", "count": 3, "distances_Å": {"Ti–Cl": 2.188}, "bond_order": 1.0, "relaxed_force_constant_N_per_m": 238, "ligand's_intrinsic_charge_e": -0.36}], "angles_degrees": {"C–Ti–Cl": [104, 105], "Cl–Ti–Cl": [113, 114]}, "centre's_charge_e": {"intrinsic": 1.23, "Bader": 1.98}, "dipole_moment_D": 2.52, "highest_filled_level_eV": -7.83, "orbital_gap_eV": 4.96, "zero_point_energy_kJ_per_mol": 252.7, "entropy_at_298_K_J_per_mol_K": 439, "strongest_harmonic_infrared_bands_[cm⁻¹,km/mol]": [[385, 31], [499, 239], [511, 91], [1492, 21], [3025, 56]], "atoms_Å": "Ti 0.000 0.000 0.000; C 1.554 -0.562 -2.432; C 0.771 -1.296 -1.357; C 1.566 -2.393 -0.670; H 1.889 -1.272 -3.196; H 2.447 -0.089 -2.017; H 0.963 0.206 -2.931; H -0.169 -1.698 -1.768; H 0.987 -2.919 0.090; H 1.891 -3.134 -1.410; H 2.465 -1.992 -0.198; Cl -1.209 -1.232 1.346; Cl -1.206 1.403 -1.168; Cl 1.752 0.903 0.946"}}, {"species": "TiCl3", "name": "titanium trichloride", "formula": "Cl3Ti", "spin": "doublet", "⟨S²⟩_in_ωB97M-V": 0.753, "starts_relaxed": {"by the learned potential": 16, "by DFT, until clearly higher": 5}, "in_PBE0-D3(BJ)": {"bonds_to_the_centre": [{"ligand": "Cl", "count": 3, "distances_Å": {"Ti–Cl": 2.19}, "bond_order": 0.99, "relaxed_force_constant_N_per_m": 248, "ligand's_intrinsic_charge_e": -0.4}], "angles_degrees": {"Cl–Ti–Cl": [120]}, "centre's_charge_e": {"intrinsic": 1.18, "Bader": 1.81}, "centre's_intrinsic_spin_population": 1.08, "dipole_moment_D": 0.0, "highest_filled_level_eV": -7.67, "orbital_gap_eV": 4.49, "zero_point_energy_kJ_per_mol": 9.9, "entropy_at_298_K_J_per_mol_K": 333, "strongest_harmonic_infrared_bands_[cm⁻¹,km/mol]": [[503, 340]], "atoms_Å": "Ti 0.000 0.000 0.000; Cl 0.498 -2.129 0.122; Cl -1.982 0.623 -0.694; Cl 1.484 1.506 0.572"}}, {"species": "iPr", "name": "isopropyl radical", "formula": "C3H7", "smiles": "C[CH]C", "spin": "doublet", "⟨S²⟩_in_ωB97M-V": 0.754}], "notes_on_the_results": {"doubts": ["ωB97M-V's reaction energy is 31 kJ/mol below CCSD(T)'s 224 (both electronic), so the main value is unsure."]}, "run_times": ["search over shapes, conformers and spins, with the learned potential OrbMol-v2, 3 runs (4 to 14 atoms): 12 to 30 s each on 4 vCPUs (AMD EPYC, Intel Xeon).", "PBE0-D3(BJ) relaxations and vibrations, in the DFT code (14 atoms): 168 s on 8 vCPUs (AMD EPYC).", "single points in four functionals, with PBE0's charges and bond orders, in the DFT code (14 atoms): 235 s on 8 vCPUs (AMD EPYC).", "PBE0-D3(BJ) relaxations and vibrations, in the DFT code, 2 runs (4 to 10 atoms): 15 to 280 s each on 4 vCPUs (AMD EPYC).", "single points in four functionals, with PBE0's charges and bond orders, in the DFT code, 2 runs (4 to 10 atoms): 28 to 59 s each on 4 vCPUs (AMD EPYC).", "CCSD(T) in a triple-zeta basis, and MP2 in a quadruple-zeta one, in the DFT code (14 atoms): 401 s on 16 vCPUs (AMD EPYC).", "CCSD(T) in a triple-zeta basis, and MP2 in a quadruple-zeta one, in the DFT code, 2 runs (4 to 10 atoms): 24 to 104 s each on 8 vCPUs (AMD EPYC).", "PBE0-D3(BJ) single points of the two unrelaxed fragments, in the DFT code (4 atoms): 12 s on 4 vCPUs (AMD EPYC)."]}